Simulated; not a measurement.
{"formula": "Hg2OI", "space_group": "C2/c", "property": "Bader charges", "method": {"name": "r²SCAN+rVV10, with Bader's analysis of the density", "program": "our DFT code", "known_error": "In our tests on over 100 crystals, our DFT code's and VASP's mean charges of an element differed by 0.01 e in the median, and by about 0.3 e at most, in perchlorates, where our DFT code's match a calculation with all the electrons."}, "notes": ["Sites are numbered by element in the order of the structure's list, and are given only where an element's atoms differ by 0.05 e or more.", "A Bader charge is not an oxidation state: in a salt it's usually smaller, and in an alloy it also counts how the atoms share the space.", "Our own script averages the atoms' charges, and gives any maximum of the density on a bond between two like atoms of a non-metal or metalloid to those atoms.", "The values leave out spin–orbit coupling.", "The remaining notes are on the crystal's structure and ground state.", "The gap in r²SCAN+rVV10 is typically 20 to 30% too narrow, by our tests."], "structure": {"cell": {"a": 17.798, "b": 6.985, "c": 6.619, "beta": 101.97}, "sites": [["Hg", "8f", 0.0735, 0.161, 0.2772], ["Hg", "8f", 0.2477, 0.0978, 0.7251], ["O", "8f", 0.1966, 0.1453, 0.3359], ["I", "8f", 0.1115, 0.3293, 0.8157]], "relaxed_in": "r²SCAN+rVV10", "starting_structure": "a measured one from the Crystallography Open Database"}, "values": {"mean_charges_e": {"Hg": 0.69, "O": -0.96, "I": -0.41}, "charges_of_unlike_sites_e": {"Hg1": 0.49, "Hg2": 0.88}, "mean_basin_volumes_Å3": {"Hg": 24.1, "O": 12.1, "I": 40.4}}, "ground_state": {"method": "r²SCAN+rVV10", "program": "our DFT code", "energy_above_hull_meV_per_atom": 0, "magnetic_order": "none"}, "notes_on_the_results": {"notes": ["The remaining notes are on the crystal's structure and ground state.", "An estimate puts this formula's other structure higher. It rests on a stored DFT result in our DFT code's r²SCAN+D4, shifted by a fit to the scale of our DFT code's r²SCAN+rVV10. Only the shift depends on a structure that a learned potential relaxed."]}, "run_times": {"this_property": ["Our DFT code, r²SCAN+rVV10 single point with Bader charges (16 atoms, 120 k-points): 22 s on 16 vCPUs (AMD EPYC)."]}}